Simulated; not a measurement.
{"series": "Crystals of Mo with 1 ligand bound by 1 N, 1 ligand bound by 1 O, 2 ligands bound by 2 N", "what_changes": "the ligands, or the crystal's form", "about": "These values are gathered from the members' own records, and the series may have further members that aren't given here. A pair of members is compared in the methods that have both. The methods disagree on it if two put it in opposite orders, each by more than any stated margin, and it's otherwise too close to tell if one is within that margin. Signs are counted likewise. A percentage is null where the mean size is within the margin. Agreement between methods doesn't show that they're right.", "quantities": [{"quantity": "the static energy of sublimation, in kJ/mol", "methods_and_checks": ["Plane-wave PAW DFT in VASP 6.6.1, at 520 eV, without spin–orbit coupling. rev-vdW-DF2 relaxed the crystal, with its cell and in its starting symmetry unless a mode at Γ proved clearly unstable, and the free molecule. r²SCAN-D4, r²SCAN+rVV10 and, in all but the dearest crystals, PBE0-D4 are single points on those structures. The compound is taken to stay this crystal and to evaporate whole: melting, other crystal forms, the loss of a ligand and decomposition weren't calculated, so a value doesn't show that it can be sublimed. In a check against measurements, rev-vdW-DF2 met our marks for enthalpies and temperatures, but missed our mark for changes between like compounds. They're mostly halides, carbonyls, cyclopentadienyls and β-diketonates, with no amide or alkoxide. Some vibrations, single points and gases' shapes were redone after its first scores. On 69 measured crystals the enthalpy's mean error was 13% in rev-vdW-DF2, 13% in r²SCAN-D4, 19% in r²SCAN+rVV10 and 11% in PBE0-D4, with biases of +8%, +3%, +17% and +3%. Part of that is the measurements', as two of one compound differ by 13% on average, in the 39 that have several. In rev-vdW-DF2 the change between 92 like pairs was off by 14 kJ/mol (81% of its mean size), with the right sign in 40 of the 53 changes of 10 kJ/mol or more. On 29, the kelvins at which a measured pressure is reached were off by 8%, 12%, 8% and 12%, in that order of methods, and the pressures by a mean 1.0, 1.6, 1.0 and 1.7 powers of ten. For the 16 metal-organics, hypothetical packings included, log10 of the calculated pressure over the measured one averaged +1.2, +1.9, +0.1 and +2.4, and 9 M(acac)3's entropies of sublimation were 12 to 20% too high, which r²SCAN+rVV10's high enthalpies offset. Hypothetical packings were off by 24% in 25 enthalpies and 15% in 6 temperatures, in rev-vdW-DF2. The worst temperature, ZrBr4's, was off by -44%."], "members": [{"member": "Mo(C11H19N2)2(NtBu)O (C11H19N2 is CC(C)(C)c1cc(C(C)(C)C)[n-]n1; NtBu is CC(C)(C)[N-2]) in P-1, COD 4327733", "rev-vdW-DF2": 158.7, "r²SCAN-D4": 138.7, "r²SCAN+rVV10": 163.6, "PBE0-D4": 132.8}, {"member": "Mo(C12H21N2)2(NtBu)O (C12H21N2 is Cc1c(C(C)(C)C)n[n-]c1C(C)(C)C; NtBu is CC(C)(C)[N-2]) in P-1, COD 4327735", "rev-vdW-DF2": 165.2, "r²SCAN-D4": 145.0, "r²SCAN+rVV10": 170.8, "PBE0-D4": 136.1}], "agreement": {"margin": 2.0, "all methods": {"on_each_member's_sign": {"agree": 2, "disagree": 0}, "on_each_pair's_order": {"agree": 1, "disagree": 0}}, "r²SCAN-D4 against rev-vdW-DF2": {"on_each_member's_sign": {"agree": 2, "disagree": 0}, "on_each_pair's_order": {"agree": 1, "disagree": 0}, "mean_difference": -20.1, "mean_absolute_difference_as_percent_of_the_mean_size": 12.4, "mean_absolute_difference_in_changes_between_members_as_percent_of_their_mean_size": 3.1}, "r²SCAN+rVV10 against rev-vdW-DF2": {"on_each_member's_sign": {"agree": 2, "disagree": 0}, "on_each_pair's_order": {"agree": 1, "disagree": 0}, "mean_difference": 5.25, "mean_absolute_difference_as_percent_of_the_mean_size": 3.2, "mean_absolute_difference_in_changes_between_members_as_percent_of_their_mean_size": 10.8}, "PBE0-D4 against rev-vdW-DF2": {"on_each_member's_sign": {"agree": 2, "disagree": 0}, "on_each_pair's_order": {"agree": 1, "disagree": 0}, "mean_difference": -27.5, "mean_absolute_difference_as_percent_of_the_mean_size": 17.0, "mean_absolute_difference_in_changes_between_members_as_percent_of_their_mean_size": 49.2}}}]}